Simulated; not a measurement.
{"formula": "Ba2MgSi2O7", "space_group": "C2/c", "property": "large polarons", "method": {"name": "r²SCAN, by Fröhlich's model and Feynman's solution of it, from the band masses, the Born charges and the vibrations at Γ", "program": "dft", "known_error": "In our tests on six simple semiconductors and halides, the electrons' coupling lay within 20% of the value that follows from measurements in five (listed by Devreese, arXiv:cond-mat/0004497) and was half of it in CuCl (whose measured phonon we took from memory), and holes, edges of d or f bands and compounds of Pb, Bi or Po weren't tested."}, "notes": ["Masses are in electron masses, at the polar phonons' energy from each band edge, and α is the Fröhlich coupling. The model leaves out short-range forces, which can trap a carrier whatever its α.", "Here k is in the reciprocal vectors of the cell that is given.", "The remaining notes are on the crystal's structure and ground state.", "The gap in r²SCAN is typically 20 to 30% too narrow, by our tests."], "caution": "Some of these results are doubtful; see the notes after them.", "structure": {"cell": {"a": 8.429, "b": 10.739, "c": 8.463, "beta": 110.77}, "sites": [["Ba", "8f", 0.2264, 0.0437, 0.4742], ["Mg", "4e", 0, 0.7417, 0.25], ["Si", "8f", 0.1145, 0.2835, 0.1367], ["O", "4e", 0, 0.3343, 0.25], ["O", "8f", 0.0291, 0.3523, 0.9551], ["O", "8f", 0.1105, 0.1337, 0.132], ["O", "8f", 0.1983, 0.1567, 0.7673]], "relaxed_in": "r²SCAN", "starting_structure": "a calculated one from the Materials Project"}, "values": {"electron_frohlich_coupling": 2.8, "electron_polaron_binding_meV": 143, "electron_polaron_mass_m_e": 0.82, "hole_frohlich_coupling": 9.34, "hole_polaron_binding_meV": null, "hole_polaron_mass_m_e": null, "mean_longitudinal_polar_phonon_meV": 49}, "ground_state": {"method": "r²SCAN", "program": "dft", "energy_above_hull_meV_per_atom": 0, "magnetic_order": "none"}, "notes_on_the_results": {"notes": ["ε∞ is 2.88 and ε₀ is 8.84, and 1/ε∞ − 1/ε₀, as a mean over directions, is 0.234. The longitudinal polar modes that screen most lie between 27 and 127 meV. One mean stands for them only roughly.", "Electrons, at Γ: the conductivity mass is 0.46, and α uses ⟨√m⟩² = 0.46. Summed over the polar modes, α is 2.80, and with a mean phonon of 49 meV the length √(ħ/2mω) is 12.9 Å. The polaron is bound by 143 meV, and its mass is 0.82.", "Holes, at the zone-boundary point k = (0, 1, 0): the conductivity mass is 4.2, and α uses ⟨√m⟩² = 5.2. Summed over the polar modes, α is 9.34, and with a mean phonon of 49 meV the length √(ħ/2mω) is 3.9 Å. The polaron is bound by 600 meV, and its mass is 1100. With the band's anisotropy, the coupling is taken to add to the polaron's mass as α = 11.90 would in a round band. By direction and band, the masses run from about 2.1 to 23 or more, so one mass stands for them only roughly. The polaron's binding and mass count as no value, since so strongly coupled a carrier may well trap itself and hop, which a large polaron's model doesn't describe."]}, "run_times": {"this_property": ["r²SCAN DFPT Γ-point phonons, permittivity and Born charges with their ground state (24 atoms, 30 k-points, further k-points of its own for the field's response): 49 s on 16 vCPUs (AMD EPYC).", "r²SCAN single point with band energies, 2 runs (24 atoms, 30 k-points, bands at 105 k-points): 19 to 21 s each on 16 vCPUs (AMD EPYC).", "Together these used 24 vCPU-minutes."]}}